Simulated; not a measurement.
{"property": "binding of a point defect to a dislocation", "host": "GaP", "host_structure": "zinc-blende", "dislocation": "90° Shockley partial", "burgers_vector": "1/6⟨112⟩, 2.23 Å long", "line": "⟨110⟩", "glide_plane": "{111}", "core": "P core", "form": "glide set, with the double-period reconstruction", "defect": "In in place of Ga", "series": ["Substitutes for Ga, and its vacancy, at the 90° Shockley partial (P core; double period) in GaP, by defect", "In in place of Ga at the dislocations of GaP, by dislocation"], "definition": "The defect's energy in the perfect crystal less that at its best place found at the core, each over the same cell without it, so that a positive value means attraction. The defect is defined by the atoms added and removed, and may take any shape. The main value has the Fermi level at the middle of each method's own gap, and on each side the charge that HSE06 makes stable there, among those found. The cores' own bands keep their filling.", "cell": "A periodic cell of 576 atoms, 15.4 Å long along the line, has two straight dislocations of opposite sign, joined by a ribbon of intrinsic stacking fault. Each lies 19 Å from the nearest other, and the cell was strained to cancel its mean stress, except along the line. The two cores are chemically unlike, and can carry opposite charges, which shifts each one's electrostatic potential. One dislocation takes the defect.", "method": "Plane-wave PAW DFT in our DFT code, at 0 K, with no vibrations or spin–orbit coupling. Every run has a cutoff of 330 eV (the middle of its fade, and below the program's default for many elements) and Gaussian smearing of 0.01 eV. r²SCAN relaxed the structures, at its own lattice. The values in HSE06 and a dielectric-dependent r²SCAN hybrid (10.7% exact exchange, which is 1/ε∞ in r²SCAN) are single points on those. Each supercell's energy follows our DFT code's search for lower electronic states, magnetic ones included. The reference is a perfect supercell of 576 atoms with the same length along the line. Forces are under 0.02 eV/Å, at the k-point (¼, ¼, ¼). Charged cells have Kumagai and Oba's correction, with r²SCAN's static permittivity (a mean of 11.4), and the two cells are aligned by the potential at the atoms farthest from the cores. A charge counts only where our own test finds its carriers bound to the defect, and not spread through the cell or along a core. A carrier that only a hybrid's own relaxation would trap is missed.", "search": "At the core the learned potential PET-MAD made 65 relaxations, from unlike sites and from random leaps. At each charge of the main search another learned potential relaxed 45 starts. DFT relaxed 24 structures: the lowest of those and some sites picked for their strain or bonding, and at other charges its own lowest and some with a bond opened. The perfect crystal was searched likewise, with 3 in DFT.", "known_errors": "This kind of calculation missed its small check against measurements. In Si, r²SCAN binds neutral O 44% and neutral B 90% more strongly than measured, and neutral Au 53% more weakly, though measurements average over sites. A weaker check of sites, mostly against images of nitride alloys, passed with 9 of 10: in eight cases in GaN, AlN and diamond (four from one experiment) r²SCAN puts the solute on the observed side of the core, as its size alone would, and in GaN it picks the dislocation that gathers more Al, but not the one that gathers more Mg. Binding energies in other hosts, and the charge levels, are unchecked. In 15 repeats, a cell with 1.8 times the atoms changed r²SCAN's binding by 0.025 eV (3%) on average, and by up to 0.08 eV (20%) for a charged dopant in GaAs. In 5, a longer line changed it by 0.016 eV (1%) on average. In 29 random cases, two searches from different seeds, one twice as wide and neither with exchanges of atoms, gave main values within 0.05 eV in 25. For a vacancy and an interstitial in SiC they differed by 0.6 and 0.7 eV (19 and 66%). In 6 cases the energy at some charge differed by over 0.1 eV, so the other charges and the levels are less sure. On 67 bindings in 14 semiconductors, r²SCAN in VASP differed by 0.024 eV (2%) on average, and at most by 0.18 eV (43%), for Cu in InP. That leaves out five in which VASP ended in another spin state, and those in which it gave no value. In 58 tests of r²SCAN, PBEsol and RPBE on small cells, these settings gave forces within 0.5% of those at 600 eV with the default cores.", "doubts": ["A charged defect's binding here includes the electrostatic potential of a charged line, which depends on the distance to the other core, and in a real crystal on its screening.", "Some of these results are doubtful; see the notes after them."], "charge": {"at_the_core": -2, "in_the_perfect_crystal": 0}, "binding_energy_eV": {"r²SCAN": 0.72, "HSE06": 0.45, "dielectric-dependent r²SCAN hybrid": 0.64}, "agreement": "All find attraction. They span 0.27 eV, or 45% of their mean size.", "by_charge": {"+2": {"r²SCAN at the core": "leaves holes in a band", "r²SCAN in the perfect crystal": "leaves holes in a band"}, "0": {"r²SCAN at the core": "4 P at 2.52–2.59 Å, 0.0 μB", "r²SCAN in the perfect crystal": "4 P at 2.50 Å, 0.0 μB", "binding_eV": {"r²SCAN": 0.35, "HSE06": 0.33}}, "−2": {"r²SCAN at the core": "5 P at 2.55–2.83 Å, 0.0 μB", "r²SCAN in the perfect crystal": "leaves electrons in a band"}, "−3": {"r²SCAN at the core": "5 P at 2.57–3.00 Å, 1.0 μB, but not stable while the clean core is neutral, so the core itself may hold these carriers", "r²SCAN in the perfect crystal": "not calculated"}}, "charge_levels": {"about": "Transitions between the charges that count, in eV above the perfect crystal's valence edge, so with no shallow, hydrogen-like ones. HSE06 has only the charges that r²SCAN makes stable in or near its gap, at the core or in the crystal. The core's are given only within the window in which the clean core stays neutral, as judged by the clean array's bands and by opening a bond to trap two carriers. Here it's narrowed by a deeper trap, which separate runs found by relaxing a guest's charged form without the guest.", "r²SCAN": {"crystal's_gap": 1.85, "in_the_perfect_crystal": "none found", "window": [0.45, 0.92], "at_the_core": {"0/−2": 0.74}, "binding_eV_with_the_Fermi_level_at_the_window's_ends": [0.35, 0.71]}, "HSE06": {"crystal's_gap": 2.23, "in_the_perfect_crystal": "none found", "window": [0.52, 1.25], "at_the_core": {"0/−2": 1.06}, "binding_eV_with_the_Fermi_level_at_the_window's_ends": [0.33, 0.72]}}, "by_place": {"about": "r²SCAN's binding at each unlike place that it relaxed, with the charge 0 there and in the perfect crystal. It leaves out 2 where the defect didn't hold that charge or the other dislocation changed, which may be lower.", "columns": ["x from the core's middle (Å)", "y", "the clean site's volume (% over the crystal's)", "nearest atoms", "binding (eV)"], "rows": [[2.4, 3.7, 5.7, "4 P at 2.52–2.59 Å", 0.35], [-1.1, 3.8, 4.5, "4 P at 2.51–2.58 Å", 0.31], [-1.0, 3.8, 5.3, "4 P at 2.53–2.56 Å", 0.28], [3.9, 0.7, 6.4, "4 P at 2.48–2.60 Å", 0.26], [0.8, 0.8, 3.7, "4 P at 2.51–2.57 Å", 0.17], [-10.9, -8.8, 0.0, "4 P at 2.50–2.51 Å", 0.0, "between the dislocations"], [-2.1, -5.8, -3.9, "4 P at 2.47–2.48 Å", -0.23]]}, "structures_in_r²SCAN": {"about": "Of the main states. Atoms are given in Å from the guest, with z along the line, and at the core y normal to {111}. The crystal's nearest neighbours are 2.36 Å apart. A Löwdin charge depends on its basis, and suits only a comparison of the two places.", "clean_core": {"period_ang": 7.71, "in_7.71_ang_of_line": {"rings_of_3_4_5_or_7_atoms": {"5": 4, "7": 8}, "atoms_without_their_four_usual_neighbours": {"P bonded to 3 Ga and 1 P": 4}}, "shortest_and_longest_bonds_ang": {"Ga–P": [2.29, 2.49], "P–P": [2.25, 2.25]}, "least_and_greatest_bond_angle_deg": [93, 133]}, "at_the_core": {"ang_from_the_core's_middle": 0.6, "side": "away from the extra half-plane (stretched)", "clean_site's_Voronoi_volume_percent_over_the_crystal's": 4.0, "clean_site's_neighbours": {"P": 4}, "electron's_potential_energy_at_the_clean_site_over_the_far_atoms'_eV": -0.59, "nearest_atoms": "5 P at 2.55–2.83 Å", "ang_off_its_site": 0.88, "host_atoms_that_moved_over_0.3_bonds": 4, "Lowdin_charge_e": 0.32, "moment_added_to_the_cell_muB": 0.0, "charge_correction_eV": 0.25, "atoms": ["In 0.00 0.00 0.00", "P -0.06 2.55 -0.10", "P 0.54 -0.89 -2.47", "P 2.68 -0.68 0.10", "P -0.69 -0.86 2.56", "P -2.73 -0.71 -0.26", "Ga -0.19 -3.14 1.98", "Ga -0.01 -3.16 -2.10", "Ga -1.20 3.21 1.86", "P 0.90 -3.82 -0.03", "Ga 2.24 3.30 -0.09", "Ga -1.33 3.30 -2.00", "Ga -0.82 0.16 -4.01", "Ga 0.75 0.17 4.05", "Ga 3.75 0.14 -1.83", "Ga -3.88 0.13 1.61"]}, "in_the_perfect_crystal": {"nearest_atoms": "4 P at 2.50 Å", "ang_off_its_site": 0.0, "host_atoms_that_moved_over_0.3_bonds": 0, "Lowdin_charge_e": 0.32, "moment_added_to_the_cell_muB": 0.0, "relaxation_volume_from_the_cell's_pressure_ang3": 10.0, "atoms": ["In 0.00 0.00 0.00", "P 1.18 -0.84 -2.04", "P 1.18 -0.84 2.04", "P 0.00 2.50 0.00", "P -2.36 -0.84 0.00", "Ga 0.00 0.00 -3.89", "Ga 0.00 0.00 3.89", "Ga 2.25 3.18 0.00", "Ga -1.12 3.18 1.95", "Ga -3.38 0.00 1.95", "Ga -3.38 0.00 -1.95", "Ga -2.25 -3.18 0.00", "Ga -1.12 3.18 -1.95", "Ga 3.37 0.00 -1.95", "Ga 3.37 0.00 1.95", "Ga 1.13 -3.18 -1.95", "Ga 1.13 -3.18 1.95"]}}, "notes_on_the_results": {"doubts": ["Atoms over two bonds from the defect moved by up to 1.2 Å, so the core has shifted or been rebuilt, and the value holds for one defect in each 15 Å of line.", "In r²SCAN the clean cell would itself take up charge at that Fermi level, so the neutral line isn't the true reference there."]}, "run_times": ["r²SCAN relaxation of the host alone in the dipole's cell, with a search for lower electronic states, in our DFT code (576 atoms): 44 s on one H200.", "a search of a defect's sites and shapes, with the learned potential PET-MAD, 2 runs (576 atoms): 252 to 259 s each on 16 vCPUs (AMD EPYC, Intel Xeon).", "r²SCAN relaxation of the defect in the dipole's cell, with a search for lower electronic states, in our DFT code, 24 runs (576 atoms): 44 to 225 s each on one H100.", "relaxations with a learned potential, and not DFT, 7 runs (576 atoms): 4 to 15 s each on one shared H100.", "r²SCAN relaxation of the host after the guest has left, in the dipole's cell, with a search for lower electronic states, in our DFT code, 2 runs (576 atoms): 197 to 200 s each on one H100.", "HSE06 single point of the defect in the dipole's cell, with a search for lower electronic states, in our DFT code, 3 runs (576 atoms): 86 to 100 s each on one H100.", "HSE06 single point of the host alone in the dipole's cell, with a search for lower electronic states, in our DFT code (576 atoms): 79 s on one H200.", "r²SCAN relaxation of carriers that the clean core traps, in the dipole's cell, with a search for lower electronic states, in our DFT code, 2 runs (576 atoms): 50 to 233 s each on one H100.", "HSE06 single point of carriers that the clean core traps, in the dipole's cell, with a search for lower electronic states, in our DFT code (576 atoms): 93 s on one H100.", "dielectric-dependent r²SCAN hybrid single point of the defect in the dipole's cell, with a search for lower electronic states, in our DFT code (576 atoms): 114 s on one H100.", "dielectric-dependent r²SCAN hybrid single point of the host alone in the dipole's cell, with a search for lower electronic states, in our DFT code (576 atoms): 105 s on one H200.", "r²SCAN relaxation of the host alone in the perfect supercell, with a search for lower electronic states, in our DFT code (576 atoms): 35 s on one H200.", "r²SCAN relaxation of the defect in the perfect supercell, with a search for lower electronic states, in our DFT code, 3 runs (576 atoms): 41 to 51 s each on one H100.", "HSE06 single point of the defect in the perfect supercell, with a search for lower electronic states, in our DFT code (576 atoms): 90 s on one H100.", "HSE06 single point of the host alone in the perfect supercell, with a search for lower electronic states, in our DFT code (576 atoms): 79 s on one H200.", "dielectric-dependent r²SCAN hybrid single point of the defect in the perfect supercell, with a search for lower electronic states, in our DFT code (576 atoms): 122 s on one H100.", "dielectric-dependent r²SCAN hybrid single point of the host alone in the perfect supercell, with a search for lower electronic states, in our DFT code (576 atoms): 112 s on one H200."]}